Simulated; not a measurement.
{"formula": "K3NaV2O7", "space_group": "C2/m", "property": "band gap under pressure", "method": {"name": "r²SCAN, from cells of slightly less and more volume with the shape and atoms relaxed, at 0 K", "program": "dft", "known_error": "In our tests of r²SCAN on nine mostly stiff crystals without moments, the gap's dE/d ln V was on average 1.0 eV from the measured one and its dE/dP 7 meV per GPa, though a soft crystal's error per GPa can be many times that."}, "notes": ["The remaining notes are on the crystal's structure and ground state.", "In a chromate or an alkali metal's vanadate, the gap in r²SCAN can be too wide, as four were by 15 to 23% in our tests."], "caution": "Some of these results are doubtful; see the notes after them.", "values": {"gap_slope_with_pressure_meV_per_GPa": 14.7, "gap_slope_with_log_volume_eV": -0.55, "least_direct_gap_slope_with_log_volume_eV": -0.54, "hydrostatic_bulk_modulus_GPa": 37.4}, "structure": {"cell": {"a": 10.193, "b": 5.915, "c": 7.033, "beta": 100.38}, "sites": [["K", "2a", 0, 0, 0], ["K", "4i", 0.3219, 0, 0.2977], ["Na", "2c", 0, 0, 0.5], ["V", "4i", 0.3696, 0, 0.7866], ["O", "2b", 0, 0.5, 0], ["O", "4i", 0.2155, 0, 0.8403], ["O", "8j", 0.1058, 0.2673, 0.3396]], "relaxed_in": "r²SCAN", "starting_structure": "a calculated one, made by putting other elements into a structure from the Materials Project or the Crystallography Open Database and relaxing it with the learned potential PET-OMat"}, "ground_state": {"method": "r²SCAN", "program": "dft", "energy_above_hull_meV_per_atom": 0, "band_gap_eV": 3.83, "magnetic_order": "none"}, "notes_on_the_results": {"notes": ["With 2% less and more volume (steps of 0.02 in ln V), and the shape and atoms relaxed, the pressure changes by +0.78 and −0.71 GPa, which is a bulk modulus of 37.4 GPa. Each 1% of volume changes a by 0.30%, b by 0.30% and c by 0.33%, and the angles too.", "The r²SCAN gap changes by +11 meV when squeezed and by −11 meV when stretched, so dE/d ln V is −0.55 eV and dE/dP is 14.7 meV per GPa.", "The least direct gap changes by +11 meV when squeezed and by −11 meV when stretched, so its dE/d ln V is −0.54 eV and its dE/dP is 14.5 meV per GPa.", "A slope of under 1 eV in the volume is within the method's error, so even its sign is unsure."]}, "run_times": {"this_property": ["r²SCAN relaxation in a fixed cell, 9 runs (13 atoms, 192 k-points): from 9 s (3 steps) to 38 s (4 steps) on 16 vCPUs (Intel Xeon), summing to 2.6 min.", "r²SCAN single point with band energies, 3 runs (13 atoms, 48 k-points): from 15 s (bands at 50 k-points) to 17 s (bands at 60 k-points) on 4 vCPUs (Intel Xeon), summing to 49 s.", "Together these used 46 vCPU-minutes."]}}